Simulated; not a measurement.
{"formula": "Sr2Rh6As5", "space_group": "I4/mmm", "property": "electric field gradients and quadrupole couplings", "method": {"name": "r²SCAN", "program": "dft", "known_error": "In our tests on 74 crystals, 83 quadrupole couplings of various elements lay typically 10% from the measured ones, and within 25% four times in five, though small ones can be far off."}, "notes": ["The gradients are for atoms at rest. Vzz is the tensor's principal value of largest size. A coupling is the size of eQVzz/h, for the isotope's tabulated quadrupole moment Q (Stone, IAEA, INDC(NDS)-0833, 2021). A site's number counts its element's sites in the structure's order."], "caution": "Some of these results are doubtful; see the notes after them.", "structure": {"cell": {"a": 4.038, "c": 30.123}, "sites": [["Sr", "4e", 0, 0, 0.1466], ["Rh", "4d", 0, 0.5, 0.25], ["Rh", "8g", 0, 0.5, 0.0486], ["As", "2a", 0, 0, 0], ["As", "4e", 0, 0, 0.2957], ["As", "4e", 0, 0, 0.4069]], "relaxed_in": "r²SCAN", "starting_structure": "a guess, made by putting other elements into another crystal's structure, and relaxing or resizing it with learned potentials"}, "values": {"sites": {"Sr": {"Vzz_1e21_V_per_m2": -2.87, "asymmetry": 0.0, "isotope": "87Sr", "quadrupole_coupling_size_MHz": 21.1, "highest_NQR_line_MHz": 3.52}, "Rh1": {"Vzz_1e21_V_per_m2": 0.59, "asymmetry": 0.0}, "Rh2": {"Vzz_1e21_V_per_m2": 0.83, "asymmetry": 0.27}, "As1": {"Vzz_1e21_V_per_m2": 0.15, "asymmetry": 0.0, "Vzz_axis": "along c", "isotope": "75As", "quadrupole_coupling_size_MHz": 1.14, "highest_NQR_line_MHz": 0.569}, "As2": {"Vzz_1e21_V_per_m2": -2.37, "asymmetry": 0.0, "Vzz_axis": "along c", "isotope": "75As", "quadrupole_coupling_size_MHz": 17.8, "highest_NQR_line_MHz": 8.92}, "As3": {"Vzz_1e21_V_per_m2": -5.33, "asymmetry": 0.0, "Vzz_axis": "along c", "isotope": "75As", "quadrupole_coupling_size_MHz": 40.1, "highest_NQR_line_MHz": 20.0}}}, "ground_state": {"method": "r²SCAN", "program": "dft", "energy_above_hull_meV_per_atom": 1, "magnetic_order": "none"}, "notes_on_the_results": {"notes": ["At As1, a coarser mesh of k-points changes the gradient by 7%.", "By Löwdin's projections, As1's p orbital along the axis of Vzz holds 1.13 electrons, and the two across it 1.14 each on average; As2's p orbital along the axis of Vzz holds 1.18 electrons, and the two across it 1.18 each on average; As3's p orbital along the axis of Vzz holds 1.23 electrons, and the two across it 1.17 each on average. These counts move charge from anions to cations, so they compare only between sites with like neighbours, and to about 0.03 electron. In our tests an imbalance of under 0.2 electron followed the gradient poorly.", "At Sr, Rh1 and Rh2, a coarser mesh of k-points may change the gradient by up to a quarter, or by 0.04 × 10²¹ V/m² where it is small."]}, "run_times": {"this_property": ["r²SCAN single point with electric field gradients (13 atoms, 1,024 k-points): 21 s on 16 vCPUs (AMD EPYC).", "r²SCAN single point with electric field gradients (13 atoms, 400 k-points): 18 s on 4 vCPUs (AMD EPYC).", "r²SCAN single point (13 atoms, 400 k-points): 33 s on 4 vCPUs (AMD EPYC).", "Together these used 9.0 vCPU-minutes."]}}